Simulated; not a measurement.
{"formula": "KNa4Cl5", "space_group": "R-3m", "property": "orbital make-up of the electronic states", "method": {"name": "r²SCAN, with Löwdin's projections of the states", "program": "our DFT code", "known_error": "In our tests on 61 crystals, our DFT code and VASP agreed within 0.05 eV on a centre and 1 point on a share nine times in ten, but another choice of orbitals often changes a share by 10 to 60% of itself, and typically moves a centre by 0.1 eV, or by 0.3 for an early metal's d and 0.7 for a metal's p."}, "notes": ["Our DFT code projects the states on free atoms' orbitals, made orthogonal by Löwdin's method, and our own script averages over energy, so counts and shares are approximate.", "A shell's centre is the mean energy of the middle 80% of its filled states, over all its element's atoms, and its marks are the means around their 10% and 90% points. Its count includes its share of the bonds, so a formally empty shell has one too.", "Energies are from the valence-band top, and states are counted down to −17 eV. A shell may have gaps between its marks, so its centre is a mean and needn't be a level. Weight in a distant band can pull a mark far out, and the centre too.", "The shares of the highest filled and the lowest empty state are means over any states that are degenerate with them. Those within 0.3 eV can differ, since a flatter band nearby can outweigh that state.", "The remaining notes are on the crystal's structure and ground state.", "The gap of a halide in r²SCAN is typically 25 to 35% too narrow, by our tests."], "caution": "Some of these results are doubtful; see the notes after them.", "values": {"filled_shells": {"K 3p": {"electrons_per_atom": 6.0, "centre_eV": -11.13, "lower_mark_eV": -11.3, "upper_mark_eV": -11.0}, "Cl 3p": {"electrons_per_atom": 5.8, "centre_eV": -0.74, "lower_mark_eV": -1.5, "upper_mark_eV": -0.2}}, "shares_within_0.3_eV_of_the_valence_band_top_percent": {"Cl 3p": 99, "the rest": 1}, "shares_within_0.3_eV_of_the_conduction_band_bottom_percent": {"Cl 3p": 2, "the rest": 98}, "shares_of_the_highest_filled_state_percent": {"Cl 3p": 99, "the rest": 1}, "shares_of_the_lowest_empty_state_percent": {"the rest": 100}}, "structure": {"cell": {"a": 4.048, "c": 50.071}, "sites": [["K", "3a", 0, 0, 0], ["Na", "6c", 0, 0, 0.1984], ["Na", "6c", 0, 0, 0.4046], ["Cl", "3b", 0, 0, 0.5], ["Cl", "6c", 0, 0, 0.1031], ["Cl", "6c", 0, 0, 0.2937]], "relaxed_in": "r²SCAN", "starting_structure": "a calculated one from the Materials Project"}, "ground_state": {"method": "r²SCAN", "program": "our DFT code", "energy_above_hull_meV_per_atom": 12, "magnetic_order": "none"}, "notes_on_the_results": {"notes": ["The highest energy at which K 3p holds most of the states is −10.86 eV, and the next band begins 9.00 eV above that.", "The rest of the states lies in shells that aren't named, such as most elements' outer s, or in no orbital, as between the atoms. At the conduction-band bottom it is so large that the named shells are a poor description. Most metals' empty p shells aren't projected on, so their neighbours' counts and shares take in part of that weight."]}, "run_times": {"this_property": ["Our DFT code, r²SCAN single point with density of states (10 atoms, 7×7×7 k-mesh, 16×16×16 k-mesh for the density of states): 46 s on 16 vCPUs (Intel Xeon)."]}}